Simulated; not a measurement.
{"material": "amorphous SiO₂/largely crystalline HfO₂ with an oxide layer of 75% Ba and 25% Ag", "family": "dipole layers between amorphous silica and largely crystalline hafnia", "design": {"dopant": "Ba", "codopant": "Ag", "share": 25}, "added_cations_1e14_per_cm2": {"Ag": 1.81, "Ba": 5.44}, "method": "Learned potentials made this structure. NEP89 quenched the two films, and PET-MAD relaxed them, and then, with every mass set to 25 u, melted the middle of the stack at 5000 K, held it at 3200 K for 4.5 ps, cooled it to 1400 K in 9 ps and then to 100 K, and relaxed it. r²SCAN at 500 eV (PAW, Γ point, dipole correction) then relaxed it for up to 12 steps, towards 0.12 eV/Å. Atoms tagged 0 stayed where the potentials put them, and those tagged 2 moved as one body. The undoped stacks' and crystalline oxides' values were calculated beforehand in the DFT code, with the same PAW files. A threshold shift is the vacuum step of a blank, which is the same stack with a layer of HfO₂, less this stack's.", "check_against_measurements": "This method missed its check: for six elements, differences between mean shifts were 0.32 V off, where 0.25 was allowed and predicting no change gives 0.44. That supports a large change's direction, and not its size. The other quantities are unchecked. No measured shift was compared for Ag. No measured shift was compared for Ba.", "limits": "There is no silicon channel, gate metal or fixed charge, and the layer was put at the interface by hand. The potentials have no explicit long-range electrostatics. PET-MAD's energies favour large dipoles more than r²SCAN's do, so it probably exaggerates differences between layers. The slab's free faces can set its gap. The melt's height is fixed by an assumed volume for each oxide, which the added thickness mostly repeats.", "note": "This is one small glass. Its step scatters from glass to glass by 0.6 to 1.2 V, depending on the layer, so only the mean of many is a prediction. A state's shares are as the DFT code divides it among the atoms, and another division would give other shares.", "zero_of_the_shifts": "The blank only adds HfO₂ to HfO₂, which should shift nothing, yet its vacuum step lies 0.26 ± 0.05 V from that of the stack with no layer, for an unknown cause. So the zero of these shifts is unsure by about that much, and those from the blank were mostly more negative than the measured ones.", "threshold_shift_of_all_cells_V": {"mean": -1.365, "standard_error": 0.095, "cells": 126, "mean_from_the_stack_with_no_layer": -1.102}, "r2SCAN": {"vacuum_step_hafnia_less_silica_eV": -0.708, "slab_gap_eV": 3.479, "highest_filled_state_shares": {"Si": 0.01, "O": 0.48, "Hf": 0.01, "Ba": 0.01, "Ag": 0.48}, "lowest_empty_state_shares": {"Si": 0.03, "O": 0.52, "Hf": 0.08, "Ba": 0.08, "Ag": 0.28}, "threshold_shift_V": -0.688, "largest_force_left_eV_per_angstrom": 0.162, "dopants": {"Ag": {"effective_coordination_number": 3.58, "oxygen_bond_angstrom": 2.341, "share_of_its_oxygens_on_Si": 0.71, "share_of_its_oxygens_on_Hf": 0.57}, "Ba": {"effective_coordination_number": 5.54, "oxygen_bond_angstrom": 2.713, "share_of_its_oxygens_on_Si": 0.52, "share_of_its_oxygens_on_Hf": 0.66}}, "Si_O_Si_bridges": 42, "oxygens_on_one_Si": 12, "O_O_bonds": 0}, "structure_from_the_learned_potentials": {"cell_angstrom": [10.5, 10.5, 29.0], "elements": "Si O O Si O O O O O O O O O O Si O O O O Si O Si O Si O O O Si O O Si O Si Si O O O O O Si O O Si Si Si Si Si O O O O O O Si Si O O O Si Si Si Si O O O O O O Si Si O O O O Hf O O Hf Hf O O Hf O O O O O Hf Hf O O Hf Hf O O Hf O O O O O Hf O O O Hf Hf Hf O O Hf O O O Hf O O O O O O O O Hf O Hf Hf Hf Hf O O O O O O O O Hf Hf Hf Hf O O O O Ba Ba O O Ba Ba O O O Ba Ag Ag O Ba", "tags": "100111110011010010000000101011011001100100010100000110010011110011111001221221222221111112221121211121212221121212221122112211212111221212221111111111111111111", "positions_angstrom": [[5.184, 5.052, 9.716], [6.033, 1.217, 6.158], [3.886, 8.082, 8.474], [2.989, 3.027, 10.936], [10.236, 5.232, 12.186], [2.075, 6.094, 11.238], [10.372, 10.487, 9.682], [8.393, 2.895, 11.545], [4.447, 2.524, 7.885], [1.002, 2.716, 5.121], [1.785, 1.686, 14.341], [6.616, 1.781, 10.02], [8.086, 0.843, 7.844], [1.402, 8.125, 9.564], [3.244, 1.565, 8.414], [6.092, 9.52, 7.69], [1.49, 3.589, 11.127], [9.304, 9.105, 7.893], [6.905, 5.936, 5.887], [1.547, 9.244, 5.725], [5.449, 5.414, 8.137], [9.769, 4.477, 8.354], [0.288, 3.91, 7.254], [2.596, 6.413, 5.848], [7.181, 4.809, 13.753], [10.462, 9.365, 5.446], [7.925, 9.98, 10.035], [6.982, 0.121, 6.86], [3.979, 4.05, 10.157], [6.596, 4.416, 10.233], [2.14, 1.703, 5.736], [7.3, 1.244, 17.678], [3.543, 6.585, 11.747], [4.805, 9.402, 8.661], [7.857, 9.764, 5.792], [8.743, 3.353, 9.013], [1.646, 10.002, 11.47], [8.753, 5.523, 7.664], [1.642, 5.239, 5.25], [3.236, 1.598, 13.69], [5.622, 3.816, 5.986], [9.032, 7.354, 5.829], [8.516, 5.862, 6.1], [9.779, 9.758, 17.916], [4.952, 2.414, 6.334], [2.586, 9.396, 12.681], [9.152, 8.893, 6.258], [4.192, 6.049, 5.829], [2.104, 0.169, 5.184], [2.278, 7.878, 5.143], [9.487, 4.816, 5.239], [3.545, 2.596, 12.391], [1.735, 8.947, 13.955], [5.515, 5.344, 6.501], [2.284, 7.912, 8.225], [5.372, 9.77, 10.162], [2.138, 6.531, 7.403], [2.01, 1.713, 7.372], [8.962, 10.33, 8.854], [0.579, 9.18, 10.514], [0.824, 5.071, 11.011], [7.596, 3.116, 10.162], [3.814, 0.082, 8.252], [1.738, 9.137, 7.329], [0.125, 5.18, 9.547], [9.489, 5.018, 14.954], [4.744, 6.397, 10.555], [2.855, 1.768, 9.944], [6.62, 0.254, 10.629], [0.465, 4.179, 5.664], [3.65, 2.209, 5.387], [4.127, 6.01, 13.082], [7.332, 10.182, 23.812], [2.084, 3.171, 23.83], [1.86, 8.454, 19.624], [2.084, 10.176, 23.818], [4.528, 6.668, 23.879], [7.731, 8.107, 19.791], [5.956, 3.171, 22.338], [9.772, 3.175, 23.876], [7.332, 3.178, 23.806], [0.711, 10.176, 22.346], [9.773, 6.678, 23.87], [3.576, 3.675, 19.567], [7.893, 8.336, 14.288], [0.779, 10.151, 20.298], [4.488, 1.206, 17.856], [5.796, 1.488, 16.452], [9.624, 4.668, 19.238], [2.084, 6.678, 23.828], [4.528, 3.166, 23.874], [0.714, 3.178, 22.355], [2.223, 5.103, 19.77], [5.917, 2.564, 20.039], [10.097, 4.926, 22.06], [7.148, 8.597, 16.106], [2.12, 8.424, 21.866], [5.928, 10.115, 15.701], [8.959, 9.165, 16.672], [4.392, 1.956, 14.795], [7.368, 8.426, 21.861], [4.776, 8.553, 19.424], [10.095, 8.427, 22.054], [0.859, 6.711, 20.258], [2.123, 4.928, 21.873], [8.626, 8.426, 23.443], [3.376, 1.419, 23.451], [7.392, 1.271, 19.607], [3.54, 10.026, 20.122], [7.37, 4.934, 21.857], [3.82, 1.585, 19.676], [4.527, 10.168, 23.876], [6.022, 7.032, 20.26], [9.773, 10.176, 23.869], [8.623, 1.426, 23.44], [7.367, 1.427, 21.854], [9.004, 2.558, 19.592], [6.782, 6.586, 16.275], [10.096, 1.429, 22.056], [4.84, 1.419, 22.054], [8.803, 9.851, 19.267], [10.322, 0.786, 17.705], [4.846, 4.922, 22.063], [3.376, 8.418, 23.452], [6.474, 8.45, 18.204], [7.615, 4.904, 15.845], [8.624, 4.926, 23.443], [8.877, 4.034, 13.197], [5.958, 10.172, 22.344], [6.217, 10.078, 20.224], [3.496, 8.222, 11.96], [0.84, 4.881, 18.253], [2.12, 1.431, 21.866], [4.844, 8.42, 22.061], [8.654, 6.425, 19.494], [7.333, 6.677, 23.822], [2.074, 1.619, 18.71], [0.714, 6.677, 22.351], [5.962, 6.672, 22.348], [3.379, 4.919, 23.456], [0.359, 1.484, 19.601], [9.087, 2.402, 14.223], [6.226, 3.501, 16.24], [0.752, 3.422, 20.296], [0.579, 8.788, 18.074], [5.829, 4.865, 18.845], [0.293, 3.062, 16.134], [3.405, 6.798, 19.728], [10.036, 8.508, 11.507], [9.552, 0.454, 12.718], [10.267, 7.341, 13.92], [3.603, 0.087, 13.134], [8.6, 4.402, 17.58], [6.822, 0.133, 12.205], [2.457, 10.19, 16.384], [4.935, 4.226, 14.036], [6.299, 1.817, 13.482], [3.301, 8.601, 18.07], [6.341, 7.883, 12.48]]}, "structure_after_r2SCAN": {"cell_angstrom": [10.5, 10.5, 29.0], "elements": "Si O O Si O O O O O O O O O O Si O O O O Si O Si O Si O O O Si O O Si O Si Si O O O O O Si O O Si Si Si Si Si O O O O O O Si Si O O O Si Si Si Si O O O O O O Si Si O O O O Hf O O Hf Hf O O Hf O O O O O Hf Hf O O Hf Hf O O Hf O O O O O Hf O O O Hf Hf Hf O O Hf O O O Hf O O O O O O O O Hf O Hf Hf Hf Hf O O O O O O O O Hf Hf Hf Hf O O O O Ba Ba O O Ba Ba O O O Ba Ag Ag O Ba", "tags": "100111110011010010000000101011011001100100010100000110010011110011111001221221222221111112221121211121212221121212221122112211212111221212221111111111111111111", "positions_angstrom": [[5.252, 5.097, 9.733], [6.033, 1.217, 6.158], [3.886, 8.082, 8.474], [3.091, 3.046, 10.921], [10.361, 5.285, 12.135], [2.17, 6.112, 11.098], [10.401, 10.516, 9.636], [8.446, 2.897, 11.479], [4.447, 2.524, 7.885], [1.002, 2.716, 5.121], [2.161, 1.747, 14.406], [6.601, 1.857, 9.916], [8.086, 0.843, 7.844], [1.411, 8.149, 9.555], [3.244, 1.565, 8.414], [6.092, 9.52, 7.69], [1.604, 3.619, 11.158], [9.304, 9.105, 7.893], [6.905, 5.936, 5.887], [1.547, 9.244, 5.725], [5.449, 5.414, 8.137], [9.769, 4.477, 8.354], [0.288, 3.91, 7.254], [2.596, 6.413, 5.848], [7.343, 4.474, 13.742], [10.462, 9.365, 5.446], [7.949, 10.089, 10.088], [6.982, 0.121, 6.86], [4.049, 4.081, 10.128], [6.671, 4.464, 10.216], [2.14, 1.703, 5.736], [7.631, 1.358, 17.431], [3.588, 6.563, 11.746], [4.805, 9.402, 8.661], [7.857, 9.764, 5.792], [8.763, 3.336, 8.96], [1.732, 10.064, 11.4], [8.753, 5.523, 7.664], [1.642, 5.239, 5.25], [3.531, 1.591, 13.628], [5.622, 3.816, 5.986], [9.032, 7.354, 5.829], [8.516, 5.862, 6.1], [10.132, 9.83, 17.739], [4.952, 2.414, 6.334], [2.611, 9.442, 12.628], [9.152, 8.893, 6.258], [4.192, 6.049, 5.829], [2.104, 0.169, 5.184], [2.278, 7.878, 5.143], [9.487, 4.816, 5.239], [3.75, 2.578, 12.315], [1.774, 9.041, 13.921], [5.515, 5.344, 6.501], [2.284, 7.912, 8.225], [5.388, 9.803, 10.149], [2.138, 6.531, 7.403], [2.01, 1.713, 7.372], [8.974, 10.344, 8.857], [0.629, 9.247, 10.488], [0.925, 5.083, 10.956], [7.629, 3.144, 10.117], [3.814, 0.082, 8.252], [1.738, 9.137, 7.329], [0.165, 5.155, 9.524], [9.637, 5.034, 14.842], [4.845, 6.419, 10.624], [2.883, 1.791, 9.939], [6.594, 0.362, 10.582], [0.465, 4.179, 5.664], [3.65, 2.209, 5.387], [4.034, 5.946, 13.125], [7.708, 10.26, 23.631], [2.461, 3.249, 23.648], [2.215, 8.519, 19.452], [2.461, 10.254, 23.636], [4.904, 6.746, 23.697], [8.095, 8.203, 19.636], [6.333, 3.249, 22.157], [10.148, 3.253, 23.694], [7.708, 3.257, 23.624], [1.088, 10.255, 22.164], [10.15, 6.756, 23.688], [3.881, 3.73, 19.424], [8.128, 8.656, 14.094], [1.134, 10.224, 20.117], [4.833, 1.244, 17.747], [6.041, 1.554, 16.292], [9.912, 4.752, 19.072], [2.46, 6.756, 23.647], [4.904, 3.244, 23.692], [1.09, 3.256, 22.173], [2.532, 5.162, 19.584], [6.264, 2.637, 19.862], [10.473, 5.004, 21.879], [7.453, 8.732, 15.989], [2.497, 8.502, 21.685], [6.128, 10.132, 15.583], [9.306, 9.247, 16.494], [4.76, 1.893, 14.64], [7.745, 8.504, 21.68], [5.13, 8.619, 19.261], [10.471, 8.505, 21.873], [1.227, 6.788, 20.085], [2.5, 5.007, 21.692], [9.003, 8.504, 23.262], [3.752, 1.497, 23.27], [7.722, 1.349, 19.377], [3.899, 10.084, 19.979], [7.746, 5.012, 21.675], [4.154, 1.647, 19.566], [4.904, 10.247, 23.695], [6.395, 7.117, 20.089], [10.15, 10.254, 23.687], [9.0, 1.504, 23.258], [7.744, 1.505, 21.673], [9.338, 2.609, 19.393], [7.066, 6.729, 15.899], [10.472, 1.508, 21.874], [5.217, 1.498, 21.873], [9.145, 9.954, 19.073], [10.693, 0.846, 17.524], [5.222, 5.0, 21.882], [3.752, 8.496, 23.27], [6.835, 8.501, 18.026], [7.803, 4.951, 15.732], [9.0, 5.004, 23.262], [9.14, 3.96, 13.122], [6.334, 10.25, 22.162], [6.586, 10.148, 20.034], [3.473, 8.197, 11.961], [1.103, 4.955, 18.068], [2.496, 1.509, 21.685], [5.22, 8.498, 21.879], [9.044, 6.55, 19.356], [7.71, 6.756, 23.641], [2.425, 1.679, 18.574], [1.091, 6.755, 22.17], [6.339, 6.75, 22.167], [3.756, 4.998, 23.275], [0.7, 1.554, 19.435], [9.628, 2.383, 14.061], [6.272, 3.665, 16.203], [1.08, 3.506, 20.113], [0.915, 8.844, 17.911], [6.061, 4.952, 18.73], [0.651, 3.12, 15.991], [3.766, 6.818, 19.522], [10.117, 8.561, 11.492], [9.296, 0.258, 12.792], [10.371, 7.369, 13.855], [3.748, 0.043, 13.061], [8.754, 4.528, 17.493], [6.668, 0.386, 12.169], [2.736, 10.25, 16.256], [4.927, 4.591, 14.505], [6.372, 2.521, 13.035], [3.656, 8.667, 17.923], [6.048, 8.397, 12.739]]}, "run_times": ["melt and quench of 2 cells with the learned potential PET-MAD, 64 runs (159 atoms): 2,078 to 5,082 s each on 4 vCPUs (AMD EPYC, Intel Xeon).", "r²SCAN relaxation, 126 runs (159 atoms): 127 to 819 s each on 16 vCPUs (AMD EPYC, Intel Xeon).", "HSE06 single point, 4 runs (159 atoms): 568 to 1,014 s each on 16 vCPUs (AMD EPYC, Intel Xeon)."]}